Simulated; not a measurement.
{"formula": "MgHfPd6", "space_group": "P4/mmm", "property": "plasma frequency and Fermi velocity", "method": {"name": "r²SCAN", "program": "The DFT code and BoltzTraP2 26.3.1", "known_error": "In our tests on 28 metals, its plasma frequencies missed the measured ones by 13% in the median and were mostly too high, most of all in the magnets Fe and FeSn, at 1.7 and 2.6 times the measured."}, "notes": ["BoltzTraP2 interpolated the bands from 6912 irreducible k-points. The sums over the Fermi surface are at 300 K, without spin–orbit coupling. The plasma frequency is Drude's, unscreened. All electrons are taken to have one mean free path λ, which isn't calculated. Correlations that make electrons heavier are left out."], "values": {"plasma_frequency_eV": 4.88, "rms_fermi_velocity_1e5_m_per_s": 4.65, "resistivity_times_mean_free_path_1e-16_ohm_m2": 11.5, "lowest_plasma_frequency_eV": 4.33, "highest_plasma_frequency_eV": 5.13, "resistivity_times_mean_free_path_along_best_axis_1e-16_ohm_m2": 10.9, "resistivity_times_mean_free_path_along_worst_axis_1e-16_ohm_m2": 13.1}, "structure": {"cell": {"a": 3.971, "c": 7.875}, "sites": [["Mg", "1a", 0, 0, 0], ["Hf", "1b", 0, 0, 0.5], ["Pd", "1c", 0.5, 0.5, 0], ["Pd", "1d", 0.5, 0.5, 0.5], ["Pd", "4i", 0, 0.5, 0.251]], "relaxed_in": "r²SCAN", "starting_structure": "a calculated one from the Alexandria database"}, "ground_state": {"method": "r²SCAN", "program": "dft", "energy_above_hull_meV_per_atom": 0, "magnetic_order": "none"}, "notes_on_the_results": {"notes": ["The plasma frequency is 5.13 eV in the ab plane and 4.33 along c, with a root mean square of 4.88. On their own k-mesh, these sums have 0.65 states per eV and atom at the Fermi level.", "The resistivity times λ is 10.9 × 10⁻¹⁶ Ω m² in the ab plane and 13.1 along c, with a harmonic mean of 11.5."]}, "run_times": {"this_property": ["r²SCAN single point with band energies, 2 runs (8 atoms, 384 k-points): 18 s (bands at 72 k-points) and 24 s (bands at 165 k-points) on 4 vCPUs (AMD EPYC).", "r²SCAN single point with band energies, 16 runs (8 atoms, 384 k-points): from 12 s (bands at 400 k-points) to 21 s (bands at 1,152 k-points) on 16 vCPUs (AMD EPYC), summing to 4.2 min.", "BoltzTraP2, band interpolation and Boltzmann transport, 5 runs (8 atoms, 6 bands): from 7 s (72 irreducible k-points) to 65 s (2,556 irreducible k-points) on 4 vCPUs (Intel Xeon), summing to 2.0 min.", "BoltzTraP2, band interpolation and Boltzmann transport (8 atoms, 6 bands, 6,912 irreducible k-points): 4.8 min on 32 vCPUs (AMD EPYC).", "Together these used 3.9 vCPU-hours."]}}